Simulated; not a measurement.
{"formula": "Tl2ZnGeSe4", "space_group": "I-42m", "property": "spin–orbit splittings at the band edges", "method": {"name": "r²SCAN with spin–orbit coupling", "program": "dft", "known_error": "In our tests on 11 semiconductors with no atom heavier than tellurium, r²SCAN's split-off energies were typically 5% under the measured ones (in Carrier and Wei, arXiv:cond-mat/0403409), while its gaps are usually too narrow, and its spin splittings have had only one test against measurement (Sakano et al., arXiv:1205.3005)."}, "notes": ["The bands, and so the gap, were made self-consistent with spin–orbit coupling, with no atom moved.", "Coordinates of k are in the reciprocal axes of the conventional cell.", "The remaining notes are on the crystal's structure and ground state.", "Without spin–orbit coupling, a narrow gap in r²SCAN+rVV10 of a compound of Sb, Te, Hg or Tl can be too wide as well as too narrow.", "With spin–orbit coupling a gap in r²SCAN+rVV10 is usually too narrow, so it needn't be nearer the real one than the gap without."], "structure": {"cell": {"a": 8.005, "c": 6.439}, "sites": [["Tl", "4c", 0, 0.5, 0], ["Zn", "2a", 0, 0, 0], ["Ge", "2b", 0, 0, 0.5], ["Se", "8i", 0.1615, 0.1615, 0.2633]], "relaxed_in": "r²SCAN+rVV10", "starting_structure": "a calculated one, made by putting other elements into a structure from the Materials Project or the Crystallography Open Database and relaxing it with the learned potential PET-OMat"}, "values": {"r²SCAN_gap_without_the_coupling_eV": 0.75, "r²SCAN_gap_with_the_coupling_eV": 0.54, "valence_top_at": "zone-boundary point k = (1, 0, 0)", "conduction_bottom_at": "zone-boundary point k = (1, 0, 0)", "valence_spin_splitting_meV": 0, "valence_spin_splitting_coefficient_α_eV_Å": "under 0.05", "conduction_spin_splitting_meV": 3, "conduction_spin_splitting_coefficient_α_eV_Å": 0.14}, "ground_state": {"method": "r²SCAN+rVV10", "program": "dft", "energy_above_hull_meV_per_atom": 0, "magnetic_order": "none"}, "notes_on_the_results": {"notes": ["Without the coupling, neither edge is a threefold level that lies clear of the other bands, so no split-off energy is given.", "Spins at the valence edge: the band's two branches lie within 1 meV of each other. Near the zone-boundary point k = (1, 0, 0) they have no splitting that is linear in k, or one with a coefficient under 0.05 eV Å.", "Spins at the conduction edge: the band's two branches lie 3.1 meV apart. The edge lies 0.012 Å⁻¹ from the zone-boundary point k = (1, 0, 0), where time reversal makes them meet, and under 1 meV lower than the band there. Near that point they part by 2αk, with a linear coefficient α of 0.14 eV Å across [0 0 1] and next to nothing along it. The spins turn the opposite way to k as k goes round the point, in Dresselhaus's pattern. Their component along any one axis makes up at most 50% of their squared length, with each direction of k weighted by its splitting squared. Rashba's pattern makes up 0% of the spins' squared length, with the same weights."]}, "run_times": {"this_property": ["r²SCAN single point, 2 runs (8 atoms): 11 s (45 k-points) and 15 s (192 k-points) on 4 vCPUs (Intel Xeon).", "r²SCAN single point with band energies, 3 runs (8 atoms, 5×5×5 k-mesh): from 18 s (bands at 18 k-points) to 35 s (bands at 95 k-points) on 4 vCPUs (Intel Xeon), summing to 73 s.", "r²SCAN+SOC single point with band energies (8 atoms, 96 k-points, with a search for the band edges over many further k-points): 31 s on 16 vCPUs (Intel Xeon).", "Together these used 15 vCPU-minutes."]}}